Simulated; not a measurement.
{"formula": "AlSbO4", "space_group": "Cmmm", "property": "Seebeck coefficient against doping and temperature", "of": {"carriers": "holes"}, "method": {"name": "Boltzmann equation at a constant relaxation time, on r²SCAN's bands with spin–orbit coupling", "program": "The DFT code and BoltzTraP2 26.3.1", "known_error": "In our only tests with gaps over 1 eV in r²SCAN, on three oxides and TiCoSb, whose gaps reach 2.2 eV, it fell short of all 14 measured coefficients, typically by a third."}, "notes": ["BoltzTraP2 interpolated the bands from 165 k-points that symmetry leaves distinct, and misses further points near the edges by about 1 meV.", "Each mass is that of one parabolic band with as many holes and the same conductivity or Seebeck coefficient.", "The values without an axis are for grains of all orientations side by side.", "While one sign of carrier conducts, the coefficient depends on how the relaxation time changes with energy, and not on its length. The second set of values has scattering in proportion to the density of states, which in doped crystals missed measurements by more, nearly always falling short, and sometimes had the wrong sign.", "The highest power factor is sought among the dopings of 10¹⁷ to 10²¹ per cm³ that give the coefficient the carriers' own sign, and leave the Fermi level within 0.5 eV of the gap.", "Doping only moves the Fermi level in the static crystal's bands, which is crude at 10²¹ per cm³. Phonon drag and polarons are left out, and whether the crystal can be so doped or so heated isn't calculated.", "The remaining notes are on the crystal's structure and ground state.", "The gap in r²SCAN is typically 20 to 30% too narrow, by our tests."], "structure": {"cell": {"a": 6.287, "b": 6.453, "c": 3.016}, "sites": [["Al", "2a", 0, 0, 0], ["Sb", "2c", 0.5, 0, 0.5], ["O", "4h", 0.1895, 0, 0.5], ["O", "4i", 0, 0.2984, 0]], "relaxed_in": "r²SCAN", "starting_structure": "a calculated one from the Materials Project"}, "values": {"net_doping_per_cm3": [1e+18, 1e+19, 1e+20, 1e+21], "seebeck_coefficient_microvolt_per_K": {"300 K": [532, 336, 154, 45], "600 K": [626, 429, 237, 88], "900 K": [685, 487, 293, 127]}, "seebeck_coefficient_with_scattering_by_density_of_states_microvolt_per_K": {"300 K": [478, 283, 111, 17], "600 K": [568, 371, 182, 39], "900 K": [621, 423, 229, 64]}, "seebeck_coefficient_by_axis_microvolt_per_K": {"a": {"300 K": [532, 336, 154, 44], "600 K": [626, 428, 236, 85], "900 K": [682, 485, 290, 122]}, "b": {"300 K": [532, 336, 154, 43], "600 K": [625, 428, 236, 84], "900 K": [682, 484, 290, 122]}, "c": {"300 K": [532, 336, 155, 48], "600 K": [629, 431, 240, 95], "900 K": [692, 495, 301, 139]}}, "conductivity_over_relaxation_time_1e18_per_ohm_m_s": {"300 K": [0.02, 0.2, 2.0, 16], "600 K": [0.019, 0.19, 1.8, 16], "900 K": [0.017, 0.17, 1.7, 15]}, "conductivity_over_relaxation_time_by_axis_1e18_per_ohm_m_s": {"a": {"300 K": [0.027, 0.27, 2.6, 21], "600 K": [0.025, 0.25, 2.4, 20], "900 K": [0.022, 0.22, 2.2, 19]}, "b": {"300 K": [0.018, 0.18, 1.8, 14], "600 K": [0.017, 0.17, 1.6, 14], "900 K": [0.015, 0.15, 1.5, 13]}, "c": {"300 K": [0.016, 0.16, 1.5, 13], "600 K": [0.015, 0.15, 1.5, 13], "900 K": [0.014, 0.14, 1.4, 12]}}, "fermi_level_below_the_valence_band_top_eV": {"300 K": [-0.1, -0.03, 0.04, 0.23], "600 K": [-0.25, -0.13, 0.0, 0.22], "900 K": [-0.43, -0.25, -0.06, 0.19]}, "conductivity_mass_in_electron_masses": {"300 K": [1.4, 1.4, 1.4, 1.7], "600 K": [1.5, 1.5, 1.5, 1.8], "900 K": [1.6, 1.7, 1.7, 1.9]}, "seebeck_mass_in_electron_masses": {"300 K": [1.3, 1.4, 1.4, 1.5], "600 K": [1.4, 1.4, 1.4, 1.5], "900 K": [1.5, 1.5, 1.5, 1.6]}, "highest_power_factor_over_relaxation_time_1e10_W_per_m_K2_s": {"300 K": 4.7, "600 K": 13, "900 K": 23}, "doping_at_that_power_factor_per_cm3": {"300 K": 1e+20, "600 K": 4e+20, "900 K": 9e+20}, "seebeck_coefficient_at_that_power_factor_microvolt_per_K": {"300 K": 136, "600 K": 135, "900 K": 133}, "gap_of_these_bands_eV": 2.71}, "ground_state": {"method": "r²SCAN", "program": "dft", "energy_above_hull_meV_per_atom": 8, "magnetic_order": "none"}, "notes_on_the_results": {"notes": ["The bands have a gap of 2.71 eV, against a gap of 2.70 eV without spin–orbit coupling.", "Within 0.3 eV of their top, the valence bands have maxima at Γ (one valley).", "The remaining notes are on the crystal's structure and ground state.", "The crystal lies 8 meV per atom above another structure of this formula, one from OQMD in space group I4_1md."]}, "run_times": {"this_property": ["r²SCAN+SOC single point with band energies (6 atoms, 144 k-points, bands at 105 k-points): 11 s on 16 vCPUs (Intel Xeon).", "r²SCAN+SOC single point with band energies, 2 runs (6 atoms, 144 k-points): 10 s (bands at 29 k-points) and 12 s (bands at 55 k-points) on 4 vCPUs (AMD EPYC).", "BoltzTraP2, band interpolation and Boltzmann transport (6 atoms, 4 bands, 165 irreducible k-points): 7 s on 4 vCPUs (AMD EPYC).", "BoltzTraP2, band interpolation and search for valleys (6 atoms, 4 bands, 165 irreducible k-points): 4 s on 4 vCPUs (AMD EPYC).", "Together these used 5.1 vCPU-minutes."]}}